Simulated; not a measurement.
{"material": "amorphous Al₅₃Ti₄₇ oxide", "nominal_atomic_percent": {"Al": 19.38, "O": 63.44, "Ti": 17.18}, "how_its_cells_were_made": "The learned potential PET-MAD-S 1.6 cooled 6 melts of about 101 atoms (starting temperature 2900 to 3500 K) at 64 to 76 K/ps, with its pressure corrected to DFT's, to 45% of their starting temperature, and then to 300 K in a few ps. VASP, in r²SCAN+rVV10 without spin, then relaxed each glass's atoms and volume at 0 K. Springs kept the hot anions from pairing. So fast a quench leaves more disorder than a real glass has, and the composition may really crystallise or unmix.", "cell": "Number 5 of 6. One cell's values scatter about the glass's.", "atoms_in_the_cell": {"Al": 18, "O": 61, "Ti": 17}, "structure": {"method": "A learned potential's quench, last relaxed in r²SCAN+rVV10 by our DFT code.", "cubic_cell_side_angstrom": 10.295, "positions_angstrom": {"Al": [[3.92, 7.49, 3.47], [9.16, 10.2, 4.46], [7.77, 5.49, 2.53], [4.3, 3.59, 10.17], [2.84, 6.47, 0.34], [2.67, 4.96, 3.14], [9.65, 2.63, 6.24], [10.21, 5.31, 4.62], [2.79, 9.04, 8.35], [6.22, 9.82, 2.98], [0.38, 6.73, 2.23], [10.2, 10.02, 7.44], [9.39, 3.86, 8.84], [7.07, 5.05, 9.48], [2.32, 1.57, 6.63], [8.99, 2.8, 3.46], [5.97, 7.91, 7.73], [9.89, 0.56, 1.45]], "O": [[7.14, 5.91, 0.9], [5.06, 3.39, 3.97], [1.85, 5.82, 1.73], [5.54, 3.95, 8.83], [7.56, 7.6, 6.73], [6.33, 0.76, 1.66], [1.09, 9.66, 1.02], [8.62, 1.66, 2.04], [5.15, 0.64, 4.04], [0.73, 7.91, 3.47], [9.75, 8.25, 8.29], [8.47, 0.14, 7.65], [4.23, 5.77, 3.35], [9.99, 9.32, 5.77], [9.96, 7.26, 0.74], [4.47, 6.92, 0.79], [5.64, 1.73, 6.85], [0.55, 4.18, 9.88], [6.66, 8.66, 1.54], [7.62, 3.76, 2.72], [8.97, 9.85, 0.28], [5.35, 8.42, 3.78], [5.83, 9.33, 6.42], [10.29, 0.08, 3.12], [8.59, 5.43, 8.44], [0.31, 3.75, 7.46], [0.58, 1.33, 6.67], [10.05, 6.58, 5.85], [8.83, 1.57, 4.88], [8.43, 2.76, 7.63], [6.24, 6.5, 8.88], [2.14, 9.73, 4.66], [8.06, 3.65, 10.13], [1.58, 5.12, 4.4], [3.15, 4.9, 9.86], [9.39, 3.85, 4.97], [3.59, 9.94, 9.73], [7.63, 9.34, 4.09], [2.95, 0.77, 2.19], [4.16, 7.86, 7.93], [2.16, 5.71, 7.55], [2.98, 8.31, 2.3], [5.49, 3.33, 1.1], [6.41, 8.89, 9.27], [1.91, 8.16, 6.98], [9.41, 5.86, 3.07], [5.36, 6.87, 5.91], [6.42, 4.21, 6.16], [3.32, 0.15, 7.04], [0.15, 3.4, 2.49], [2.99, 2.4, 10.21], [0.66, 1.69, 0.58], [4.05, 4.85, 6.07], [2.85, 3.38, 2.42], [2.97, 7.33, 4.95], [2.01, 7.69, 9.67], [6.92, 6.19, 3.96], [1.19, 10.03, 8.73], [6.94, 1.39, 9.65], [3.03, 2.94, 7.56], [3.12, 1.9, 5.07]], "Ti": [[6.67, 7.79, 4.96], [1.22, 8.25, 5.28], [7.13, 2.58, 1.18], [4.78, 0.35, 5.89], [1.89, 4.2, 8.37], [1.85, 9.59, 2.86], [2.47, 0.66, 0.27], [9.08, 6.86, 7.35], [7.16, 10.0, 0.23], [1.26, 3.31, 1.16], [3.88, 2.06, 3.46], [6.06, 7.37, 0.31], [5.03, 3.6, 7.08], [7.29, 1.39, 7.87], [0.34, 8.5, 9.98], [3.4, 6.73, 6.62], [5.46, 4.98, 4.73]]}}, "density": {"method": "The volume that VASP's r²SCAN+rVV10 gave after the learned potential's quench.", "known_error": "It was 4% from the measured density (root mean square) in 45 oxide glasses and dense films.", "g_per_cm3": 3.46}, "thermal_conductivity": {"method": "Calculated by the harmonic theory of Allen and Feldman, in r²SCAN+rVV10 without spin, by our plane-wave PAW DFT code. That relaxed the cell's atoms again at its volume, to 0.003 eV/Å, and found its force constants by perturbation theory, at 500 eV and Γ. They were interpolated to 4×4×4 wavevectors, with the long-ranged forces of the Born charges. A mode's diffusivity sums its couplings to the others by the heat flux, and we gave that sum's delta function a Gaussian's standard deviation of 1.4 meV, which is four spacings of the lower half of the modes. The modes have Bose–Einstein statistics, and the structure is frozen at every temperature. Anharmonicity, the long free paths of sound waves, any electrons' heat and a film's interfaces are left out.", "known_error": "It usually reads low, and it failed its check on films. For about 55 bulk oxide glasses at room temperature, it gave a median 0.8 of the measured value, and 0.65 to 1.1 for eight in ten. About a quarter of those were measured as diffusivities, which we multiplied by our own heat capacities. For 19 oxide and nitride films the median was 0.8 too, but that range was 0.5 to 1.6, and it predicted the changes between one laboratory's films no better than assuming none. In–Zn and In–Ga–Zn oxides read 0.45 to 0.75, and no oxide of Hf or Zr could be checked. Other temperatures are nearly unchecked, and the cold values can be much lower still, as Si₃N₄'s was at 100 K.", "cautions": ["Some of these results are doubtful; see the notes after them."], "at_300_k_w_per_m_k": 1.26, "along_x_y_and_z_at_300_k_w_per_m_k": [1.09, 1.37, 1.3], "by_temperature_w_per_m_k": {"100 K": 0.523, "150 K": 0.795, "200 K": 0.999, "250 K": 1.15, "300 K": 1.26, "400 K": 1.39, "500 K": 1.47, "600 K": 1.52}, "notes_on_the_results": {"cautions": ["In this cell, halving or doubling the Gaussian changes the value at 100 K by 10%."]}}, "dielectric_response": {"method": "Perturbation theory in r²SCAN+rVV10 by our DFT code, on a shifted 2×2×2 mesh, with the ions' part from the harmonic modes at Γ. One soft mode can dominate that part in a cell.", "known_error": "These weren't themselves checked against measurements. In 356 oxide cells both constants were a median 2% above those of a method in VASP, whose static constant erred by about 25% against measured oxides. That one was 1.6 to 1.8 times too high for five of nine films with much La or Zr, and only 0.4 to 0.6 of the four highest measured constants, those of Nb₂O₅, SrTa₂O₆, LaLuO₃ and a bismuth borate.", "electronic_dielectric_constant": 3.94, "static_dielectric_constant": 15.2, "mean_born_charges_e": {"Al": 3.11, "O": -2.17, "Ti": 4.49}}, "run_times": ["r²SCAN+rVV10 relaxation, perturbation theory with a field and Allen–Feldman sums in our DFT code (96 atoms): 378 s on 16 vCPUs (AMD EPYC)."]}